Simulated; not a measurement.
{"material": "amorphous SiO₂/largely crystalline HfO₂ with an oxide layer of 75% Ca and 25% Na", "family": "dipole layers between amorphous silica and largely crystalline hafnia", "design": {"dopant": "Ca", "codopant": "Na", "share": 25}, "added_cations_1e14_per_cm2": {"Ca": 5.44, "Na": 1.81}, "method": "Learned potentials made this structure. NEP89 quenched the two films, and PET-MAD relaxed them, and then, with every mass set to 25 u, melted the middle of the stack at 5000 K, held it at 3200 K for 4.5 ps, cooled it to 1400 K in 9 ps and then to 100 K, and relaxed it. r²SCAN at 500 eV (PAW, Γ point, dipole correction) then relaxed it for up to 12 steps, towards 0.12 eV/Å. Atoms tagged 0 stayed where the potentials put them, and those tagged 2 moved as one body. The undoped stacks' and crystalline oxides' values were calculated beforehand in the DFT code, with the same PAW files. A threshold shift is the vacuum step of a blank, which is the same stack with a layer of HfO₂, less this stack's.", "check_against_measurements": "This method missed its check: for six elements, differences between mean shifts were 0.32 V off, where 0.25 was allowed and predicting no change gives 0.44. That supports a large change's direction, and not its size. The other quantities are unchecked. No measured shift was compared for Ca. No measured shift was compared for Na.", "limits": "There is no silicon channel, gate metal or fixed charge, and the layer was put at the interface by hand. The potentials have no explicit long-range electrostatics. PET-MAD's energies favour large dipoles more than r²SCAN's do, so it probably exaggerates differences between layers. The slab's free faces can set its gap. The melt's height is fixed by an assumed volume for each oxide, which the added thickness mostly repeats.", "note": "This is one small glass. Its step scatters from glass to glass by 0.6 to 1.2 V, depending on the layer, so only the mean of many is a prediction. A state's shares are as the DFT code divides it among the atoms, and another division would give other shares.", "zero_of_the_shifts": "The blank only adds HfO₂ to HfO₂, which should shift nothing, yet its vacuum step lies 0.26 ± 0.05 V from that of the stack with no layer, for an unknown cause. So the zero of these shifts is unsure by about that much, and those from the blank were mostly more negative than the measured ones.", "threshold_shift_of_all_cells_V": {"mean": -1.138, "standard_error": 0.086, "cells": 128, "mean_from_the_stack_with_no_layer": -0.874}, "r2SCAN": {"vacuum_step_hafnia_less_silica_eV": -0.057, "slab_gap_eV": 4.056, "highest_filled_state_shares": {"Si": 0.02, "O": 0.93, "Hf": 0.0, "Na": 0.0, "Ca": 0.04}, "lowest_empty_state_shares": {"Si": 0.17, "O": 0.69, "Hf": 0.01, "Na": 0.01, "Ca": 0.11}, "threshold_shift_V": -1.637, "largest_force_left_eV_per_angstrom": 0.086, "dopants": {"Ca": {"effective_coordination_number": 4.07, "oxygen_bond_angstrom": 2.296, "share_of_its_oxygens_on_Si": 0.79, "share_of_its_oxygens_on_Hf": 0.25}, "Na": {"effective_coordination_number": 4.89, "oxygen_bond_angstrom": 2.427, "share_of_its_oxygens_on_Si": 0.55, "share_of_its_oxygens_on_Hf": 0.45}}, "Si_O_Si_bridges": 41, "oxygens_on_one_Si": 14, "O_O_bonds": 0}, "structure_from_the_learned_potentials": {"cell_angstrom": [10.5, 10.5, 29.0], "elements": "Si O O O O O Si O O O O O Si Si O Si O O O Si O O O Si O Si Si Si O O Si Si O Si Si Si O O O Si Si O Si O O Si O O O O O Si O Si O O O O Si O Si O Si O O O O O O O O O O O O O O O Hf Hf O O O O O Hf Hf Hf Hf O O O O O O O Hf O Hf Hf O Hf O Hf Hf O O O O O Hf O O O O O O Hf O O O Hf O O Hf Hf O Hf O O Hf O Hf Hf O Hf O O O O O O Hf Hf O O O Na Ca Ca Ca Ca O O Na Ca Ca O O", "tags": "110111110011111110000100100001110110001000001000001010101010001011100111111222121221212111212211212222212221112112122112121111122212212211122211111111111111111", "positions_angstrom": [[0.014, 2.551, 14.292], [1.871, 9.754, 11.796], [5.498, 1.942, 7.978], [2.815, 7.483, 12.73], [10.091, 1.238, 15.105], [3.381, 8.02, 10.221], [2.492, 6.785, 9.624], [0.084, 6.212, 14.901], [8.62, 5.064, 6.879], [3.021, 6.167, 8.185], [3.83, 1.499, 10.078], [7.248, 1.998, 14.883], [3.074, 8.724, 11.68], [4.443, 0.101, 13.254], [4.39, 5.339, 12.742], [6.63, 3.5, 14.542], [6.173, 5.921, 11.021], [2.45, 4.68, 5.976], [6.457, 4.384, 8.207], [3.416, 8.642, 6.44], [3.221, 0.674, 7.618], [8.176, 6.043, 9.418], [1.993, 8.897, 7.235], [6.089, 3.212, 7.156], [7.272, 4.806, 15.26], [8.752, 9.887, 7.501], [2.376, 6.126, 6.67], [6.188, 8.374, 7.99], [5.011, 3.895, 6.153], [3.234, 0.117, 18.278], [2.893, 5.896, 12.431], [5.092, 1.944, 11.113], [9.232, 0.253, 6.201], [7.296, 6.958, 10.467], [1.282, 5.203, 15.0], [0.744, 7.982, 7.762], [3.233, 3.182, 7.971], [9.786, 8.64, 7.673], [1.038, 7.458, 9.279], [7.53, 5.58, 7.994], [8.826, 3.444, 6.78], [0.48, 1.343, 7.818], [0.002, 1.269, 6.259], [3.533, 9.895, 5.409], [2.463, 5.684, 10.845], [3.462, 3.5, 6.372], [7.404, 2.807, 6.308], [4.726, 8.61, 7.373], [8.807, 0.345, 8.82], [3.287, 2.171, 5.465], [6.746, 3.988, 12.875], [3.953, 1.818, 8.52], [1.197, 1.933, 13.271], [2.821, 0.724, 6.012], [2.009, 5.043, 13.47], [9.991, 2.781, 5.852], [5.041, 3.552, 10.952], [9.069, 2.975, 8.322], [5.631, 4.71, 11.913], [6.768, 6.92, 7.572], [9.789, 1.638, 8.879], [0.836, 6.633, 6.832], [7.329, 0.359, 14.487], [7.237, 9.408, 7.326], [4.507, 9.449, 12.119], [10.215, 1.79, 10.386], [9.466, 3.49, 13.52], [3.229, 7.18, 5.758], [1.272, 0.677, 5.498], [8.107, 7.631, 11.633], [6.455, 1.233, 10.9], [6.498, 8.255, 9.631], [2.513, 5.44, 16.06], [0.557, 1.586, 18.714], [8.855, 1.927, 20.0], [10.075, 5.384, 23.542], [2.018, 5.39, 23.581], [7.586, 3.642, 21.773], [2.446, 2.128, 18.264], [0.87, 0.135, 23.162], [5.527, 10.109, 17.268], [10.112, 3.634, 21.584], [2.019, 8.884, 23.581], [4.321, 1.58, 12.534], [4.819, 5.396, 23.523], [9.743, 0.161, 19.41], [3.45, 8.889, 22.046], [10.019, 3.455, 19.361], [2.598, 5.388, 18.149], [1.381, 3.934, 18.79], [4.821, 1.896, 23.524], [8.422, 10.447, 18.01], [10.112, 7.136, 21.585], [4.86, 7.141, 21.564], [1.26, 6.813, 18.611], [6.241, 8.902, 19.353], [8.703, 5.392, 22.069], [3.798, 7.07, 17.903], [8.702, 1.892, 22.068], [0.87, 7.137, 23.163], [7.588, 7.144, 21.773], [6.111, 0.144, 23.156], [4.819, 8.894, 23.52], [2.398, 8.609, 18.308], [0.871, 3.636, 23.163], [2.332, 0.136, 21.763], [4.86, 3.639, 21.568], [6.304, 4.057, 17.715], [7.659, 9.71, 15.582], [3.769, 5.396, 19.884], [6.112, 3.643, 23.156], [6.412, 5.473, 19.756], [3.691, 8.749, 19.918], [7.259, 5.394, 23.586], [3.591, 2.013, 19.92], [2.334, 3.639, 21.766], [10.075, 8.892, 23.541], [7.302, 8.932, 17.427], [9.159, 5.44, 19.838], [2.021, 1.886, 23.581], [6.04, 1.777, 19.24], [6.112, 7.144, 23.153], [8.78, 7.317, 17.851], [2.452, 9.08, 16.364], [5.199, 7.125, 19.42], [7.709, 5.432, 18.144], [8.998, 3.895, 17.789], [3.451, 1.889, 22.049], [7.262, 1.895, 23.591], [7.584, 0.146, 21.774], [5.22, 3.625, 19.381], [7.259, 8.895, 23.587], [3.45, 5.391, 22.049], [5.044, 0.093, 19.376], [2.331, 7.139, 21.762], [8.702, 8.895, 22.067], [8.862, 8.879, 20.06], [0.648, 9.194, 19.041], [3.796, 3.719, 17.871], [4.859, 0.142, 21.568], [10.079, 1.886, 23.537], [10.11, 0.132, 21.582], [9.999, 7.364, 19.43], [3.846, 10.454, 16.202], [5.626, 0.058, 14.351], [2.939, 1.692, 16.335], [6.327, 6.94, 17.507], [7.62, 2.054, 17.348], [3.024, 2.823, 14.38], [1.665, 1.38, 11.229], [0.874, 10.198, 14.209], [8.814, 5.599, 13.779], [8.06, 0.188, 13.091], [0.925, 3.608, 15.259], [8.44, 2.325, 11.929], [5.104, 5.286, 16.205], [7.666, 9.861, 11.13], [3.166, 0.019, 14.214], [5.06, 3.473, 14.855]]}, "structure_after_r2SCAN": {"cell_angstrom": [10.5, 10.5, 29.0], "elements": "Si O O O O O Si O O O O O Si Si O Si O O O Si O O O Si O Si Si Si O O Si Si O Si Si Si O O O Si Si O Si O O Si O O O O O Si O Si O O O O Si O Si O Si O O O O O O O O O O O O O O O Hf Hf O O O O O Hf Hf Hf Hf O O O O O O O Hf O Hf Hf O Hf O Hf Hf O O O O O Hf O O O O O O Hf O O O Hf O O Hf Hf O Hf O O Hf O Hf Hf O Hf O O O O O O Hf Hf O O O Na Ca Ca Ca Ca O O Na Ca Ca O O", "tags": "110111110011111110000100100001110110001000001000001010101010001011100111111222121221212111212211212222212221112112122112121111122212212211122211111111111111111", "positions_angstrom": [[0.092, 2.989, 14.316], [1.988, 9.855, 11.712], [5.498, 1.942, 7.978], [3.166, 7.627, 12.67], [10.106, 1.761, 15.22], [3.458, 8.138, 10.147], [2.541, 6.894, 9.602], [0.089, 6.657, 14.868], [8.62, 5.064, 6.879], [3.021, 6.167, 8.185], [3.855, 1.519, 10.078], [7.365, 2.332, 14.797], [3.233, 8.892, 11.62], [4.544, 0.369, 13.253], [4.31, 5.18, 12.627], [6.687, 3.785, 14.422], [6.093, 6.065, 11.008], [2.45, 4.68, 5.976], [6.457, 4.384, 8.207], [3.416, 8.642, 6.44], [3.221, 0.674, 7.618], [8.148, 6.056, 9.432], [1.993, 8.897, 7.235], [6.089, 3.212, 7.156], [7.315, 5.159, 14.986], [8.752, 9.887, 7.501], [2.376, 6.126, 6.67], [6.188, 8.374, 7.99], [5.011, 3.895, 6.153], [3.412, 0.814, 18.295], [2.956, 6.06, 12.389], [5.162, 2.027, 11.025], [9.232, 0.253, 6.201], [7.288, 7.024, 10.457], [1.292, 5.662, 15.025], [0.744, 7.982, 7.762], [3.233, 3.182, 7.971], [9.786, 8.64, 7.673], [1.062, 7.515, 9.282], [7.53, 5.58, 7.994], [8.826, 3.444, 6.78], [0.48, 1.343, 7.818], [0.002, 1.269, 6.259], [3.533, 9.895, 5.409], [2.466, 5.832, 10.838], [3.462, 3.5, 6.372], [7.404, 2.807, 6.308], [4.726, 8.61, 7.373], [8.807, 0.345, 8.82], [3.287, 2.171, 5.465], [6.715, 4.026, 12.728], [3.953, 1.818, 8.52], [1.289, 2.274, 13.373], [2.821, 0.724, 6.012], [1.998, 5.424, 13.493], [9.991, 2.781, 5.852], [5.158, 3.618, 10.705], [9.069, 2.975, 8.322], [5.617, 4.742, 11.769], [6.768, 6.92, 7.572], [9.789, 1.638, 8.879], [0.836, 6.633, 6.832], [7.458, 0.7, 14.452], [7.237, 9.408, 7.326], [4.602, 9.704, 12.11], [10.226, 1.791, 10.385], [9.592, 3.87, 13.42], [3.229, 7.18, 5.758], [1.272, 0.677, 5.498], [8.127, 7.674, 11.625], [6.509, 1.273, 10.837], [6.522, 8.309, 9.62], [2.524, 5.988, 16.053], [0.745, 2.283, 18.752], [9.029, 2.649, 20.015], [10.249, 6.11, 23.572], [2.192, 6.116, 23.611], [7.76, 4.368, 21.803], [2.618, 2.829, 18.254], [1.044, 0.861, 23.192], [5.682, 10.778, 17.275], [10.286, 4.36, 21.614], [2.193, 9.61, 23.611], [4.426, 1.832, 12.488], [4.993, 6.122, 23.553], [9.89, 0.881, 19.432], [3.624, 9.615, 22.076], [10.218, 4.168, 19.399], [2.751, 6.098, 18.125], [1.576, 4.628, 18.799], [4.995, 2.621, 23.554], [8.602, 11.119, 17.997], [10.286, 7.862, 21.615], [5.035, 7.867, 21.594], [1.411, 7.513, 18.634], [6.38, 9.582, 19.382], [8.877, 6.118, 22.099], [3.925, 7.796, 17.899], [8.876, 2.618, 22.098], [1.044, 7.863, 23.193], [7.762, 7.87, 21.803], [6.285, 0.87, 23.186], [4.994, 9.619, 23.55], [2.534, 9.308, 18.389], [1.045, 4.362, 23.193], [2.506, 0.862, 21.793], [5.034, 4.365, 21.598], [6.54, 4.719, 17.776], [7.816, 10.13, 15.604], [3.91, 6.118, 19.886], [6.286, 4.369, 23.186], [6.544, 6.154, 19.836], [3.85, 9.463, 19.952], [7.434, 6.12, 23.616], [3.75, 2.739, 19.923], [2.508, 4.365, 21.796], [10.249, 9.618, 23.57], [7.469, 9.566, 17.513], [9.327, 6.151, 19.906], [2.195, 2.611, 23.611], [6.204, 2.462, 19.272], [6.286, 7.87, 23.183], [8.942, 8.0, 17.927], [2.453, 9.817, 16.453], [5.323, 7.8, 19.443], [7.884, 6.143, 18.286], [9.2, 4.645, 17.839], [3.625, 2.614, 22.079], [7.436, 2.621, 23.621], [7.758, 0.871, 21.804], [5.378, 4.304, 19.419], [7.433, 9.621, 23.617], [3.624, 6.117, 22.078], [5.206, 0.784, 19.402], [2.505, 7.865, 21.792], [8.876, 9.62, 22.097], [9.006, 9.602, 20.082], [0.806, 9.895, 19.139], [3.993, 4.428, 17.857], [5.033, 0.868, 21.598], [10.253, 2.612, 23.567], [10.284, 0.858, 21.612], [10.174, 8.089, 19.494], [3.984, 11.087, 16.232], [5.782, 0.36, 14.283], [3.059, 2.306, 16.305], [6.48, 7.569, 17.572], [7.835, 2.744, 17.338], [3.112, 3.336, 14.29], [1.659, 1.48, 11.362], [0.973, 10.661, 14.733], [8.914, 5.986, 13.62], [8.212, 0.45, 13.074], [0.966, 4.066, 15.287], [8.541, 2.523, 11.952], [5.344, 5.663, 16.188], [7.774, 9.972, 11.192], [3.294, 0.37, 14.246], [5.167, 3.751, 14.922]]}, "run_times": ["melt and quench of 2 cells with the learned potential PET-MAD, 64 runs (159 atoms): 2,047 to 5,089 s each on 4 vCPUs (AMD EPYC, Intel Xeon).", "r²SCAN relaxation, 128 runs (159 atoms): 94 to 1,174 s each on 16 vCPUs (AMD EPYC, Intel Xeon).", "HSE06 single point, 4 runs (159 atoms): 416 to 817 s each on 16 vCPUs (AMD EPYC, Intel Xeon)."]}